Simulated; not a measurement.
{"title": "Selective deposition: H₂ [hydrogen] on what Ru(chd)(CO)₃ [tricarbonyl(1,3-cyclohexadiene)ruthenium] leaves on amorphous MoO₃ with 4.1 OH per nm² (a model of molybdenum's native oxide)", "notation": "A star marks what is bound to the surface. ·H marks a molecule or ligand that has taken up a hydrogen. chd is 1,3-cyclohexadiene and CO is carbonyl. Where an atom is called the face's, it may be the fragment's.", "series": [{"series": "Selective deposition: H₂ [hydrogen] on what Ru(chd)(CO)₃ [tricarbonyl(1,3-cyclohexadiene)ruthenium] leaves on each surface", "what_changes": "the surface"}, {"series": "Selective deposition: H₂ [hydrogen] on what each precursor leaves on amorphous MoO₃ with 4.1 OH per nm² (a model of molybdenum's native oxide)", "what_changes": "the precursor"}, {"series": "Selective deposition: each co-reactant on what Ru(chd)(CO)₃ [tricarbonyl(1,3-cyclohexadiene)ruthenium] leaves on amorphous MoO₃ with 4.1 OH per nm² (a model of molybdenum's native oxide)", "what_changes": "the co-reactant"}], "method": {"slab": "The slab is a free film of fixed area, which a learned potential quenched from the melt, gave three split water molecules on top, and annealed. r²SCAN+rVV10 then relaxed it, and found no lower form in three anneals of 2 ps from 600 K. Its lower part is held, and its back is bare. It carries the product of the fastest first reaction that was found, Ru(chd)(CO)₃ → Ru(chd)(CO)₂* + CO. For this record DFT relaxed all but the 43 held atoms of the slab's 124 (Mo₂₄RuC₈H₁₄O₇₇), in a periodic cell of 13.00 by 13.00 Å at 120° (1.46 nm²) that is 30 Å high.", "dft": "Plane-wave PAW DFT, with a cutoff of 540 eV (around which the plane waves fade out), the Γ point alone, Gaussian smearing of 0.01 eV and a dipole correction. Each gas is one molecule in a box, at the same cutoff. Structures were converged on r²SCAN+rVV10's own forces, to 0.03 eV/Å unless a doubt says otherwise, by our optimiser, in which a learned potential only chooses the next point. Each energy is then a single point with a search for lower electronic states, magnetic ones included. The values in HSE06-D3(BJ), optB88-vdW and rev-vdW-DF2 are such single points on r²SCAN+rVV10's structures, and not those methods' own minima or saddles. ωB97M-V was run only where r²SCAN+rVV10 gives the slab a gap of over 1.2 eV in all the states concerned.", "search_for_poses": "The bound state is the lowest unreacted one that the searches for reactions met, so only places near the reacting sites were tried.", "search_for_reactions": "The sorts of reaction were chosen by rule, from the molecule's groups and the face's sites. Each was searched with the potential PET-MAD (PET-MAD-S 1.6, learned from r²SCAN without spin), with D3(BJ) added, from many docked starts at a few sites of each kind, by climbing from half-made bonds and by driving them. A second search with a learned potential proposed further paths. DFT followed the likeliest paths of the likeliest sorts, going by their tops and by how firmly their products are held. A product is its own path's, where one was joined, and a lower one may lie at another site. A saddle has a negative curvature in DFT, and was followed down on both sides. No barrier was searched for between the gas, the bound state and a path's own start. A lower path, or another reaction altogether, may exist.", "warnings": "The optimiser's points go through the program's interface for dynamics, which can warn of a trajectory's energy whenever the search jumps to an unrelated structure. A real change of electronic state at a given structure shows against its single point, and is then listed as a doubt.", "states": "All of these are r²SCAN+rVV10's, unless a key names another method. An atom's number is its place in the cell, and a bonded neighbour is any atom within about 1.3 times the sum of the covalent radii, which at a saddle can be a mere contact. Energies count from the surface before the step, with any arriving gas far away. An imaginary wavenumber is from DFT's curvature along a direction that the optimiser's model gave, so its size is a lower limit. Atoms' moments are Hirshfeld's. A slab's gap and edges are those of the whole thin slab at its k-points, surface states and underside included, so they aren't the material's own. Where a molecule has no bound empty level, its LUMO is a state of its box. The dipole is the whole cell's, and is positive where its positive end is on top. Positions are those of the molecule and the atoms that hold it, with the vacuum along +z."}, "known_errors": ["This method's transition states missed our check against measurements: r²SCAN+rVV10 put 18 of 19, mostly of small molecules on silicon and metals, lower against the gas than experiments do, and was off by 0.38 eV on average (76% of their mean size, or 3.7 decades in a rate at 250 °C), and rev-vdW-DF2 by 0.30 eV (59%). A second check judged r²SCAN+rVV10's mean errors by pass marks that we fixed beforehand. Its measurements are mostly of small molecules, and its desorptions mostly of weakly bound ones, near 200 K. The 55 free-energy barriers to desorption from metals were 22% off, mostly too high, which passes, but is no better than guessing one value for all (rev-vdW-DF2 was 30% off, mostly too low, and misses). Without Au and Ag r²SCAN+rVV10's error is 32%, which would miss. The 31 on bare oxides and graphite were 18% off, which passes (rev-vdW-DF2 was 29% off, and misses). The 20 prefactors of desorption were 1.5 decades off, mostly too high, which only just passes, but is no better than guessing one value for all. The 16 free-energy barriers to a first reaction on metals were 26% off, mostly too low, which misses (rev-vdW-DF2 was 26% off, mostly too low, and misses). The 14 free-energy barriers to a layer's decomposition on metals were 51% off, mostly too high, which misses, and is no better than guessing one value for all (rev-vdW-DF2 was 50% off, and misses). The worst was four times too high, in a perfect layer that left its fragments no free site, and 3 more layers gave no value. The 10 chances that a precursor reacts at a collision were 4.2 decades off, too high in 8, which misses, and is no better than guessing one value for all (rev-vdW-DF2 was 4.0 decades off, too high in 8, and misses). About half of those references are our estimates from the dose that saturates a face, whereas the calculation is for its best site. The 12 chances that H₂ or CH₄ reacts at a collision with a metal were 1.6 decades off, too high in 12, which passes (rev-vdW-DF2 was 1.0 decades off, too high in 10, and passes). The 43 full layers' densities were 27% off, which misses. On metals the outcome was right for 42 of 43 molecules that react on heating, and 18 of 27 that leave whole, which misses. Another 5 of its slowest cases hadn't ended. No rate was checked for a precursor of Mo, Ru or Hf, on a native oxide, or for any precursor on a layer.", "In r²SCAN+rVV10, 39 bound states moved by 0.02 eV on average (1% of the binding), and by 0.2 eV at most. The tops of 34 fastest reactions moved by 0.11 eV (11% of the barrier): four were lower by 0.1 to 0.5 eV, and three were higher, the worst by 0.8 and 1.2 eV. Once a slower reaction's top fell by 0.5 eV, which made it the fastest. Both searches share their potentials and their rules for sites, so they can miss the same path.", "Outside the rates, energies are electronic ones, extrapolated to no smearing, with no zero-point, thermal or entropy terms and no spin–orbit coupling. They hold for this slab and coverage, and the slab's size wasn't varied for this case.", "The face is one ideal slab, without steps, defects or impurities other than any that its description names, and it carries one such molecule in each cell.", "These are calculated steps on ideal slabs, and no forecast of whether or where a film grows, even where the methods agree. A rule that we built on such steps called 22 of 50 published cases of selective deposition rightly (44%), where always saying “no selectivity” gets 25."], "doubts": ["This is one patch of 1.5 nm² of one glass, whose sites differ from each other and from other patches'. It has a hollow about 5 Å deep. All of its Mo is Mo(VI), where a real native oxide has lower oxides and the metal beneath it, which can take or give electrons.", "The fragment is taken as given. By r²SCAN+rVV10 at 250 °C and 10 Pa it forms at 10^-2.7 s⁻¹ for each site. That first reaction has doubts of its own.", "Some of these results are doubtful; see the notes after them."], "binding": {"value": {"quantity": "adsorption energy, which is negative where it binds. With its sign turned it's the barrier to desorption, if none lies in the way of adsorption", "eV": {"r²SCAN+rVV10": -0.07, "HSE06-D3(BJ)": -0.1, "optB88-vdW": -0.09, "rev-vdW-DF2": -0.05}, "agreement": "The slab's 4 methods with dispersion agree on the sign, and span 0.05 eV, about a value near zero."}, "held_by": "no bond or hydrogen bond, going by distances", "shortest_distances_Å": {"its H to the face's H": 1.89}, "states": {"the surface alone": {"bonded_neighbours_Å": {"H101": "O100 0.96"}, "bader_charges_e": {"H101": 0.61}, "gap_eV": {"r²SCAN+rVV10": 0.4, "HSE06-D3(BJ)": 1.07}, "band_edges_from_the_vacuum_eV": {"r²SCAN+rVV10": {"highest_filled": -5.75, "lowest_empty": -5.36}, "HSE06-D3(BJ)": {"highest_filled": -6.1, "lowest_empty": -5.03}}, "dipole_e_Å": 0.69}, "the free molecule": {"bonded_neighbours_Å": {"H125": "H126 0.74", "H126": "H125 0.74"}, "bader_charges_e": {"H125": 0.0, "H126": 0.0}, "homo_lumo_gap_eV": {"r²SCAN+rVV10": 10.91, "HSE06-D3(BJ)": 11.49}}, "the bound molecule": {"bonded_neighbours_Å": {"H101": "O100 0.97", "H125": "H126 0.75", "H126": "H125 0.75"}, "bader_charges_e": {"H101": 0.62, "H125": -0.01, "H126": 0.02, "sum over the atoms from the gas": 0.02}, "gap_eV": {"r²SCAN+rVV10": 0.31, "HSE06-D3(BJ)": 0.99}, "dipole_e_Å": 0.66}}, "vibrations": {"method": "r²SCAN+rVV10, harmonic, with imaginary wavenumbers written as negative", "moving_atoms": "H2", "zero_point_energy_less_the_reactants_eV": 0.09, "wavenumbers_per_cm": [4330, 538, 370, 288, 202, 112]}, "positions_Å": "O100 9.21 9.30 17.37; H101 8.52 8.76 17.78; H125 7.36 7.34 18.24; H126 6.83 7.82 18.02"}, "notes_on_the_binding": ["HSE06-D3(BJ)'s values are less sure, since the program warned of the surface alone and the bound molecule (dispersion reference change).", "In HSE06-D3(BJ) the atoms' moments differ much from r²SCAN+rVV10's in the surface alone and the bound molecule."], "reactions": [{"sort": "displacement of the whole fragment from the face", "equation": "Ru(chd)(CO)₂* + H₂ → Ru(chd)(CO)₂(H₂), which leaves the face", "reacting_bonds": {"where_the_path's_search_began": "at the grafted Ru", "bonds_to_form": ["Ru106–H126"], "bonds_to_break": ["Ru106–O96"], "pairs_that_the_search_drew_together": ["Ru106–H125"], "bonds_free_to_break_or_stay": ["H125–H126"]}, "outcome": "No barrier was found along this path. DFT followed it downhill to the reacted state. It starts 0.09 eV above the reactants apart, with the gas's nearest atom 1.7 Å from one of the surface's. That took a rough scan of the bonds' lengths out of a shallow minimum, which rose by no more than 0.05 eV. The gas can also stay whole, as the adsorbed complex, and the barrier from that is unknown.", "doubts": ["Some of these results are doubtful; see the notes after them."], "values": [{"quantity": "reaction energy with all the products on the surface, from the reactants apart", "eV": {"r²SCAN+rVV10": 0.0, "HSE06-D3(BJ)": -0.43, "optB88-vdW": 0.3, "rev-vdW-DF2": 0.39}, "agreement": "The slab's 4 methods with dispersion disagree on the sign, and span 0.82 eV."}, {"quantity": "reaction energy with the by-product in the gas, from the reactants apart", "eV": {"r²SCAN+rVV10": 1.19, "HSE06-D3(BJ)": 0.93, "optB88-vdW": 1.56, "rev-vdW-DF2": 1.22}, "agreement": "The slab's 4 methods with dispersion agree on the sign, and span 0.63 eV, or 53% of r²SCAN+rVV10's value."}, {"quantity": "desorption energy of the by-product, which includes the surface's relaxation afterwards, with no barrier searched for", "eV": {"r²SCAN+rVV10": 1.19, "HSE06-D3(BJ)": 1.36, "optB88-vdW": 1.27, "rev-vdW-DF2": 0.82}, "agreement": "The slab's 4 methods with dispersion agree on the sign, and span 0.54 eV, or 45% of r²SCAN+rVV10's value."}], "notes": ["HSE06-D3(BJ)'s values are less sure, since the program warned of the surface before the step, the path's end, the adsorbed complex and the surface after the step (dispersion reference change).", "In HSE06-D3(BJ) the atoms' moments differ much from r²SCAN+rVV10's in the surface before the step and the adsorbed complex.", "optB88-vdW's values are less sure, since the program warned of the path's end (changed order).", "rev-vdW-DF2's values are less sure, since the program warned of the path's end (changed order)."], "states": [{"state": "the path's start", "is": "a minimum", "energy_eV": 0.09, "lengths_Å": {"Ru106–H126": 1.75, "Ru106–O96": 2.07, "Ru106–H125": 1.74, "H125–H126": 0.86}}, {"state": "the path's end", "is": "a minimum", "energy_eV": 0.0, "lengths_Å": {"Ru106–H126": 1.8, "Ru106–O96": 2.74, "Ru106–H125": 1.8, "H125–H126": 0.84}, "bonded_neighbours_Å": {"O96": "Mo45 1.68", "Ru106": "H125 1.80, H126 1.80, C121 1.93, C123 1.93, C110 2.20, C111 2.21, C109 2.36, C112 2.37", "H125": "H126 0.84, Ru106 1.80", "H126": "H125 0.84, Ru106 1.80"}, "bader_charges_e": {"O96": -0.81, "Ru106": 0.85, "H125": 0.01, "H126": 0.01}, "moments_muB": {"cell": -2.0, "Mo45": -0.72, "Ru106": -0.66}, "gap_eV": {"r²SCAN+rVV10": 0.66, "HSE06-D3(BJ)": 1.78}, "dipole_e_Å": 1.34}, {"state": "the surface after the step", "is": "a minimum", "bonded_neighbours_Å": {"O96": "Mo45 1.66"}, "bader_charges_e": {"O96": -0.67}, "gap_eV": {"r²SCAN+rVV10": 2.29, "HSE06-D3(BJ)": 3.31}, "band_edges_from_the_vacuum_eV": {"r²SCAN+rVV10": {"highest_filled": -8.36, "lowest_empty": -6.07}, "HSE06-D3(BJ)": {"highest_filled": -9.15, "lowest_empty": -5.84}}, "dipole_e_Å": 0.27}, {"state": "the leaving gas", "is": "a molecule of RuC₈H₁₀O₂", "lengths_Å": {"Ru106–H126": 1.76, "Ru106–H125": 1.76, "H125–H126": 0.86}, "bonded_neighbours_Å": {"Ru106": "H126 1.76, H125 1.76, C123 1.90, C121 1.90, C111 2.17, C110 2.17, C112 2.23, C109 2.23", "H125": "H126 0.86, Ru106 1.76", "H126": "H125 0.86, Ru106 1.76"}, "bader_charges_e": {"Ru106": 0.75, "H125": -0.01, "H126": -0.01}, "homo_lumo_gap_eV": {"r²SCAN+rVV10": 4.34, "HSE06-D3(BJ)": 5.14}}], "positions_Å": {"the surface after the step": "Mo45 6.74 4.74 14.90; O96 5.32 4.92 15.75"}, "notes_on_the_results": {"doubts": ["The total spin changes between the reactants apart and the path's start. The crossing between the spin states wasn't calculated, and may lie higher or slow the step.", "The total spin changes between the path's end and the products apart. The crossing between the spin states wasn't calculated, and may lie higher or slow the step.", "The program warned of the electronic state or energy of the path's end (changed order)."]}}, {"sort": "transfer of its hydrogen to the fragment's chd", "equation": "Ru(chd)(CO)₂* + H₂ → RuH(CO)₂(chd·H)*", "outcome": "DFT joined no sound path from the reactants to the product. A further search near the proposed top found a saddle.", "doubts": ["Some of these results are doubtful; see the notes after them."], "values": [{"quantity": "barrier, from the bound molecule to the highest saddle", "eV": {"r²SCAN+rVV10": 0.52, "HSE06-D3(BJ)": 0.38, "optB88-vdW": 0.72, "rev-vdW-DF2": 0.66}, "agreement": "The slab's 4 methods with dispersion span 0.34 eV, or 65% of r²SCAN+rVV10's value."}, {"quantity": "energy of the highest saddle, from the reactants apart", "eV": {"r²SCAN+rVV10": 0.46, "HSE06-D3(BJ)": 0.28, "optB88-vdW": 0.64, "rev-vdW-DF2": 0.61}, "agreement": "The slab's 4 methods with dispersion agree on the sign, and span 0.36 eV, or 78% of r²SCAN+rVV10's value."}, {"quantity": "reaction energy with all the products on the surface, from the reactants apart", "eV": {"r²SCAN+rVV10": -0.48, "HSE06-D3(BJ)": -0.43, "optB88-vdW": -0.36, "rev-vdW-DF2": -0.31}, "agreement": "The slab's 4 methods with dispersion agree on the sign, and span 0.17 eV, or 35% of r²SCAN+rVV10's value."}], "notes": ["HSE06-D3(BJ)'s values are less sure, since the program warned of the surface before the step, the surface after the step and the saddle (dispersion reference change).", "In HSE06-D3(BJ) the atoms' moments differ much from r²SCAN+rVV10's in the surface before the step."], "states": [{"state": "the saddle", "lengths_Å": {"H126–C112": 1.81, "Ru106–H125": 1.63, "H125–H126": 1.3, "Ru106–C112": 2.29}, "imaginary_wavenumber_per_cm": 910, "bonded_neighbours_Å": {"Ru106": "H125 1.63, H126 1.64, C123 1.90, C121 1.91, C111 2.18, C110 2.20, C109 2.28, C112 2.29", "C112": "H120 1.08, C111 1.43, C107 1.52, Ru106 2.29", "H125": "Ru106 1.63", "H126": "Ru106 1.64"}, "bader_charges_e": {"Ru106": 0.79, "C112": -0.1, "H125": -0.07, "H126": 0.02}, "moments_muB": {"cell": 0.0, "Mo45": 0.3, "Ru106": -0.22}, "gap_eV": {"r²SCAN+rVV10": 0.05, "HSE06-D3(BJ)": 0.24}, "dipole_e_Å": 0.85}, {"state": "the surface after the step", "is": "a minimum", "energy_eV": -0.48, "lengths_Å": {"H126–C112": 1.09, "Ru106–H125": 1.58, "H125–H126": 2.27, "Ru106–C112": 3.21}, "bonded_neighbours_Å": {"Ru106": "H125 1.58, C121 1.88, C123 1.90, C110 2.20, C109 2.30, C111 2.34, O96 2.06", "C112": "H126 1.09, H120 1.10, C111 1.52, C107 1.53", "H125": "Ru106 1.58", "H126": "C112 1.09"}, "bader_charges_e": {"Ru106": 0.92, "C112": 0.07, "H125": -0.12, "H126": 0.0, "sum over the atoms from the gas": -0.12}, "gap_eV": {"r²SCAN+rVV10": 0.5, "HSE06-D3(BJ)": 0.95}, "band_edges_from_the_vacuum_eV": {"r²SCAN+rVV10": {"highest_filled": -6.22, "lowest_empty": -5.72}, "HSE06-D3(BJ)": {"highest_filled": -6.44, "lowest_empty": -5.49}}, "dipole_e_Å": 0.41}], "notes_on_the_results": {"doubts": ["The single point of the saddle, whose energy is the one used, lies 0.08 eV below the run that made its structure, so the two are probably in different electronic states."]}}, {"sort": "scission of its H–H bond across the fragment's bond to the face", "equation": "Ru(chd)(CO)₂* + H₂ → RuH(chd)(CO)₂* + H*, with that H on an atom that held the fragment", "reacting_bonds": {"where_the_path's_search_began": "with its hydrogen going to an O atom bonded to one Mo and one Ru", "bonds_to_form": ["H126–O96", "Ru106–H125"], "bonds_to_break": ["H125–H126"], "bonds_free_to_break_or_stay": ["Ru106–O96"]}, "outcome": "One saddle was found on the path.", "doubts": ["Some of these results are doubtful; see the notes after them."], "values": [{"quantity": "barrier, from the bound molecule to the highest saddle", "eV": {"r²SCAN+rVV10": 0.53, "HSE06-D3(BJ)": 0.32, "optB88-vdW": 0.92, "rev-vdW-DF2": 0.93}, "agreement": "The slab's 4 methods with dispersion span 0.61 eV, or 115% of r²SCAN+rVV10's value."}, {"quantity": "energy of the highest saddle, from the reactants apart", "eV": {"r²SCAN+rVV10": 0.47, "HSE06-D3(BJ)": 0.22, "optB88-vdW": 0.83, "rev-vdW-DF2": 0.89}, "agreement": "The slab's 4 methods with dispersion agree on the sign, and span 0.67 eV, or 143% of r²SCAN+rVV10's value."}, {"quantity": "reaction energy with all the products on the surface, from the reactants apart", "eV": {"r²SCAN+rVV10": -0.85, "HSE06-D3(BJ)": -1.2, "optB88-vdW": -0.44, "rev-vdW-DF2": -0.38}, "agreement": "The slab's 4 methods with dispersion agree on the sign, and span 0.82 eV, or 96% of r²SCAN+rVV10's value."}], "notes": ["HSE06-D3(BJ)'s values are less sure, since the program warned of the surface before the step, the path's start, the saddle and the path's end (dispersion reference change).", "In HSE06-D3(BJ) the atoms' moments differ much from r²SCAN+rVV10's in the surface before the step."], "states": [{"state": "the saddle", "is": "a saddle", "energy_eV": 0.47, "lengths_Å": {"H126–O96": 1.38, "Ru106–H125": 1.78, "H125–H126": 0.96, "Ru106–O96": 2.1}, "angles_deg": {"H125–H126–O96": 152, "Ru106–O96–H126": 59, "H126–H125–Ru106": 78, "O96–Ru106–H125": 71}, "imaginary_wavenumber_per_cm": 1152, "bonded_neighbours_Å": {"O96": "Mo45 1.87, Ru106 2.10", "Ru106": "H125 1.78, H126 1.84, C121 1.87, C123 1.93, C111 2.19, C112 2.27, C110 2.31, O96 2.10", "H125": "H126 0.96, Ru106 1.78", "H126": "H125 0.96, Ru106 1.84"}, "bader_charges_e": {"O96": -1.0, "Ru106": 1.03, "H125": -0.2, "H126": 0.34, "sum over the atoms from the gas": 0.15}, "moments_muB": {"cell": 2.0, "Mo45": 1.21}, "gap_eV": {"r²SCAN+rVV10": 0.62, "HSE06-D3(BJ)": 1.4}, "dipole_e_Å": 1.45}, {"state": "the path's end", "is": "a minimum", "energy_eV": -0.85, "lengths_Å": {"H126–O96": 0.97, "Ru106–H125": 1.61, "H125–H126": 2.78, "Ru106–O96": 2.11}, "bonded_neighbours_Å": {"O96": "H126 0.97, Mo45 2.02, Ru106 2.11", "Ru106": "H125 1.61, C121 1.87, C123 2.00, C111 2.16, C112 2.23, C110 2.25, C109 2.42, O96 2.11", "H125": "Ru106 1.61", "H126": "O96 0.97"}, "bader_charges_e": {"O96": -1.16, "Ru106": 0.97, "H125": -0.14, "H126": 0.62, "sum over the atoms from the gas": 0.48}, "moments_muB": {"cell": 2.0, "Mo45": 1.19, "Mo37": 0.15, "Mo9": 0.12}, "gap_eV": {"r²SCAN+rVV10": 0.51, "HSE06-D3(BJ)": 1.29}, "dipole_e_Å": 1.03}], "notes_on_the_results": {"doubts": ["The total spin changes between the reactants apart and the path's start. The crossing between the spin states wasn't calculated, and may lie higher or slow the step."]}}, {"sort": "displacement of the fragment's CO", "equation": "Ru(chd)(CO)₂* + H₂ → Ru(chd)(CO)(H₂)* + CO", "outcome": "DFT's search first gave no path. All the structures that it had calculated, on any proposed path, were then linked to their near neighbours. The top that is given is the highest structure on the lowest such chain from the whole molecule to a product of this sort, perhaps at another site. That product lies at about +1.2 eV in r²SCAN+rVV10, but the products that are given are the first search's. Any doubts or notes on a saddle or a path are the first search's.", "doubts": ["Its top is the highest structure on the lowest way through all that DFT's search calculated, and may be no true saddle."], "values": [{"quantity": "barrier, from the bound molecule to the approximate top", "eV": {"r²SCAN+rVV10": 1.34, "HSE06-D3(BJ)": 1.32, "optB88-vdW": 1.39, "rev-vdW-DF2": 1.47}, "agreement": "The slab's 4 methods with dispersion span 0.15 eV, or 11% of r²SCAN+rVV10's value."}, {"quantity": "energy of the approximate top, from the reactants apart", "eV": {"r²SCAN+rVV10": 1.27, "HSE06-D3(BJ)": 1.22, "optB88-vdW": 1.3, "rev-vdW-DF2": 1.42}, "agreement": "The slab's 4 methods with dispersion agree on the sign, and span 0.20 eV, or 16% of r²SCAN+rVV10's value."}, {"quantity": "reaction energy with the by-product in the gas, from the reactants apart", "eV": {"r²SCAN+rVV10": 1.25, "HSE06-D3(BJ)": 1.17, "optB88-vdW": 1.27, "rev-vdW-DF2": 1.24}, "agreement": "The slab's 4 methods with dispersion agree on the sign, and span 0.10 eV, or 8% of r²SCAN+rVV10's value."}], "notes": ["HSE06-D3(BJ)'s values are less sure, since the program warned of the surface before the step, the surface after the step and the approximate top (dispersion reference change).", "In HSE06-D3(BJ) the atoms' moments differ much from r²SCAN+rVV10's in the surface before the step and the surface after the step."], "states": [{"state": "the approximate top", "lengths_Å": {"Ru106–H126": 1.79, "Ru106–C121": 2.63, "Ru106–H125": 1.81, "H125–H126": 0.83}, "bonded_neighbours_Å": {"Ru106": "H126 1.79, H125 1.81, C123 1.90, C111 2.12, C110 2.22, C112 2.23, C109 2.39, O96 2.00", "C121": "O122 1.13", "H125": "H126 0.83, Ru106 1.81", "H126": "H125 0.83, Ru106 1.79"}, "bader_charges_e": {"Ru106": 0.96, "C121": 1.18, "H125": 0.02, "H126": 0.02}, "moments_muB": {"cell": 0.0, "Ru106": 0.29, "Mo45": -0.13}, "gap_eV": {"r²SCAN+rVV10": 0.41, "HSE06-D3(BJ)": 0.9}, "dipole_e_Å": 1.22}, {"state": "the surface after the step", "is": "a minimum", "lengths_Å": {"Ru106–H126": 1.81, "Ru106–H125": 1.81, "H125–H126": 0.84}, "bonded_neighbours_Å": {"Ru106": "H125 1.81, H126 1.81, C121 1.90, C111 2.18, C109 2.18, C110 2.18, C112 2.19, O96 1.95", "H125": "H126 0.84, Ru106 1.81", "H126": "H125 0.84, Ru106 1.81"}, "bader_charges_e": {"Ru106": 0.92, "H125": -0.01, "H126": 0.0}, "gap_eV": {"r²SCAN+rVV10": 0.51, "HSE06-D3(BJ)": 1.12}, "band_edges_from_the_vacuum_eV": {"r²SCAN+rVV10": {"highest_filled": -5.84, "lowest_empty": -5.33}, "HSE06-D3(BJ)": {"highest_filled": -6.17, "lowest_empty": -5.05}}, "dipole_e_Å": 0.7}]}], "rates": {"about": "Rates are by transition-state theory, from each named method's energies on r²SCAN+rVV10's structures, with a value for each temperature. The spread is the range of the methods' logarithms. rev-vdW-DF2 and optB88-vdW are close kin, so their agreement shows little. Gases are ideal, with their translation, rigid rotation, symmetry number and spin. Calculated vibrations are r²SCAN+rVV10's harmonic ones, of the whole molecule and of the surface's light atoms that it engages. A small imaginary one counts as real, and any under 50 cm⁻¹ is raised to that. Estimated vibrations come from a rule of ours, which turns a gas's rigid motions into soft vibrations and is fitted to calculated ones, so their prefactors are only typical ones. On 919 calculated states, most of them outside that fit, it misses the free energy's thermal part by 12% on average (about 13-fold in a rate at 280 °C), and by far more with bulky ligands, so it's shifted to match a like calculated state where there is one. Where H₂ meets a precursor's fragment, the estimate for a top or an added product is instead the median of the like calculated ones, which misses those by 7% on average. Every site is taken to cover 0.2 nm², to match the calculated one, to ignore its neighbours and to trap each molecule that strikes it while it's empty. Desorption follows from that by detailed balance. “At once” marks a constant over kT/h, about 10¹³ s⁻¹, where this theory fails and no spread is given. A reaction's rate is how fast an unreacted site is converted for good, if that were its only reaction. A product can fall back until its by-product leaves, or until a further step uses it up, which is assumed to take a second. Only the time that a site spends unreacted is counted, so a rate can exceed that step's. The rate includes the wait for a molecule, so it can't exceed the collisions, and methods that all reach that limit may still differ on the barrier. Tunnelling, other conformers and a weakly bound molecule's free gliding are left out, so the spread isn't the whole error. These are single steps on an ideal face, and not rates of growth.", "celsius": [150, 250, 350, 450], "log10_collisions_with_a_site_per_second": [5.3, 5.2, 5.2, 5.1], "the_whole_molecule": {"vibrations": "calculated", "entropy_of_adsorption_J_per_mol_K_at_250_C_and_1_bar": -91, "desorption": {"log10_rate_constant_per_second": {"r²SCAN+rVV10": ["at once", "at once", "at once", "at once"], "rev-vdW-DF2": ["at once", "at once", "at once", "at once"], "optB88-vdW": ["at once", "at once", "at once", "at once"], "HSE06-D3(BJ)": ["at once", "at once", "at once", "at once"]}}, "log10_share_of_sites_taken_if_it_did_not_react": {"r²SCAN+rVV10": [-8.9, -8.8, -8.8, -8.8], "rev-vdW-DF2": [-9.1, -9.0, -9.0, -8.9], "optB88-vdW": [-8.6, -8.6, -8.6, -8.6], "HSE06-D3(BJ)": [-8.5, -8.5, -8.6, -8.6], "spread": [0.6, 0.5, 0.4, 0.3]}}, "reactions": [{"equation": "Ru(chd)(CO)₂* + H₂ → Ru(chd)(CO)₂(H₂), which leaves the face", "note": "No barrier was found on the path to its product.", "vibrations": "calculated", "desorption_of_its_by_product": {"log10_prefactor_per_second_at_250_C": 16.7, "arrhenius_activation_energy_eV_at_250_C": {"r²SCAN+rVV10": 1.07, "rev-vdW-DF2": 0.7, "optB88-vdW": 1.14, "HSE06-D3(BJ)": 1.23}, "log10_rate_constant_per_second": {"r²SCAN+rVV10": [4.0, 6.4, 8.1, 9.2], "rev-vdW-DF2": [8.4, 11.1, 11.8], "optB88-vdW": [3.1, 5.7, 7.5, 8.7], "HSE06-D3(BJ)": [2.0, 4.8, 6.7, 8.1]}}, "log10_chance_that_a_colliding_molecule_reacts_before_it_leaves": {"r²SCAN+rVV10": [-10.9, -8.2, -6.5, -5.2], "rev-vdW-DF2": [-11.3, -8.5, -6.7, -5.4], "optB88-vdW": [-15.4, -11.9, -9.5, -7.8], "HSE06-D3(BJ)": [-7.8, -5.7, -4.4, -3.4], "spread": [7.6, 6.2, 5.1, 4.4]}, "log10_rate_per_site_per_second_if_it_were_the_only_reaction": {"r²SCAN+rVV10": [-5.7, -3.0, -1.3, -0.1], "rev-vdW-DF2": [-6.0, -3.3, -1.5, -0.3], "optB88-vdW": [-10.1, -6.7, -4.3], "HSE06-D3(BJ)": [-2.6, -0.5, 0.8, 1.8]}}, {"equation": "Ru(chd)(CO)₂* + H₂ → RuH(CO)₂(chd·H)*", "note": "By r²SCAN+rVV10 at 150 °C its product mostly falls back, so its rate rests on the assumed further step, and would be higher if that is quicker.", "vibrations": "calculated and estimated", "over_its_transition_state_from_the_bound_molecule": {"log10_prefactor_per_second_at_250_C": 11.3, "log10_rate_constant_per_second": {"r²SCAN+rVV10": [5.5, 6.6, 7.3, 7.9], "rev-vdW-DF2": [3.9, 5.3, 6.2, 6.9], "optB88-vdW": [3.1, 4.6, 5.7, 6.5], "HSE06-D3(BJ)": [7.1, 7.9, 8.5, 8.8], "spread": [4.0, 3.3, 2.8, 2.3]}}, "log10_rate_per_site_per_second_if_it_were_the_only_reaction": {"r²SCAN+rVV10": [-6.5, -7.3, -7.8, -8.2], "rev-vdW-DF2": [-8.6, -9.0, -9.3, -9.4], "optB88-vdW": [-8.0, -8.5, -8.8, -9.1], "HSE06-D3(BJ)": [-7.1, -7.8, -8.2, -8.6], "spread": [2.1, 1.7, 1.5, 1.2]}}, {"equation": "Ru(chd)(CO)₂* + H₂ → RuH(chd)(CO)₂* + H*, with that H on an atom that held the fragment", "note": "By r²SCAN+rVV10 at 250 °C its product mostly falls back, so its rate rests on the assumed further step, and would be higher if that is quicker.", "vibrations": "calculated", "over_its_transition_state_from_the_bound_molecule": {"log10_prefactor_per_second_at_250_C": 11.8, "arrhenius_activation_energy_eV_at_250_C": {"r²SCAN+rVV10": 0.49, "rev-vdW-DF2": 0.89, "optB88-vdW": 0.87, "HSE06-D3(BJ)": 0.27}, "log10_rate_constant_per_second": {"r²SCAN+rVV10": [6.0, 7.1, 7.8, 8.4], "rev-vdW-DF2": [1.2, 3.2, 4.6, 5.6], "optB88-vdW": [1.4, 3.4, 4.7, 5.7], "HSE06-D3(BJ)": [8.6, 9.2, 9.6, 9.9], "spread": [7.4, 6.0, 5.0, 4.3]}}, "log10_reverse_rate_constant_per_second": {"r²SCAN+rVV10": [-1.1, 1.6, 3.4, 4.8], "rev-vdW-DF2": [-0.6, 2.0, 3.8, 5.1], "optB88-vdW": [-0.6, 2.0, 3.8, 5.1], "HSE06-D3(BJ)": [-2.3, 0.7, 2.6, 4.1], "spread": [1.7, 1.3, 1.2, 1.0]}, "log10_rate_of_first_reaching_its_product_per_site_per_second": {"r²SCAN+rVV10": [-2.9, -1.8, -1.0, -0.4], "rev-vdW-DF2": [-7.9, -5.8, -4.4, -3.3], "optB88-vdW": [-7.2, -5.2, -3.9, -2.9], "HSE06-D3(BJ)": [0.1, 0.7, 1.0, 1.3], "spread": [8.0, 6.5, 5.4, 4.6]}, "log10_rate_per_site_per_second_if_it_were_the_only_reaction": {"r²SCAN+rVV10": [-2.9, -3.3, -4.4, -5.2], "rev-vdW-DF2": [-8.0, -7.8, -8.2, -8.4], "optB88-vdW": [-7.3, -7.3, -7.7, -8.0], "HSE06-D3(BJ)": [0.1, -0.1, -1.6, -2.8], "spread": [8.1, 7.7, 6.6, 5.6]}}, {"equation": "Ru(chd)(CO)₂* + H₂ → Ru(chd)(CO)(H₂)* + CO", "note": "An approximate top stands in for its transition state, so its rate is rough.", "vibrations": "calculated and estimated", "over_its_transition_state_from_the_bound_molecule": {"log10_prefactor_per_second_at_250_C": 12.1, "log10_rate_constant_per_second": {"r²SCAN+rVV10": [-3.6, -0.6, 1.5, 2.9], "rev-vdW-DF2": [-5.2, -1.9, 0.4, 2.0], "optB88-vdW": [-4.2, -1.1, 1.0, 2.5], "HSE06-D3(BJ)": [-3.4, -0.4, 1.6, 3.0], "spread": [1.8, 1.5, 1.2, 1.0]}}, "log10_rate_per_site_per_second_if_it_were_the_only_reaction": {"r²SCAN+rVV10": [-12.4, -9.4, -7.4, -5.9], "rev-vdW-DF2": [-14.3, -10.9, -8.6, -6.9], "optB88-vdW": [-12.8, -9.7, -7.6, -6.1], "HSE06-D3(BJ)": [-11.9, -9.0, -7.0, -5.5], "spread": [2.4, 1.9, 1.6, 1.4]}}]}, "notes_on_the_results": {"doubts": ["D3's coefficients for Mo switch near these structures, by a step of about 0.18 eV for each such atom, so HSE06-D3(BJ)'s values are less sure."]}, "run_times": ["r²SCAN+rVV10 relaxation, with the learned potential PET-MAD choosing the steps, 28 runs (105 to 126 atoms): 360 to 2,514 s each on 16 vCPUs (AMD EPYC, Intel Xeon).", "r²SCAN+rVV10 single point, with a search for lower electronic states, 40 runs (105 to 126 atoms): 104 to 1,240 s each on 16 vCPUs (AMD EPYC, Intel Xeon).", "r²SCAN+rVV10 relaxation of a molecule in the DFT code, with the learned potential PET-MAD choosing the steps, 3 runs (2 to 21 atoms): 13 to 86 s each on 8 vCPUs (AMD EPYC, Intel Xeon).", "r²SCAN+rVV10 single point of a molecule in the DFT code, with a search for lower electronic states, 3 runs (2 to 21 atoms): 17 to 58 s each on 8 vCPUs (AMD EPYC).", "search for the step's paths with the learned potential PET-MAD and D3(BJ), 4 runs (126 atoms): 3,532 to 5,412 s each on 16 vCPUs (AMD EPYC, Intel Xeon).", "first guesses at the step's saddles with the learned potential PET-MAD and D3(BJ), 4 runs (126 atoms): 390 to 419 s each on 16 vCPUs (Intel Xeon).", "searches for saddles and their ends with a learned potential, and not DFT, 12 runs (126 atoms): 14 to 320 s each on one shared H100.", "turning groups about their bonds, with no energies, 4 runs: 2 to 3 s each on 4 vCPUs (AMD EPYC, Intel Xeon).", "checks of the proposed structures with the learned potential PET-MAD and D3(BJ), 4 runs (126 atoms): 409 to 1,503 s each on 8 vCPUs (AMD EPYC, Intel Xeon).", "r²SCAN+rVV10 search for saddles and their ends in the DFT code, with the learned potential PET-MAD choosing the steps, 6 runs (126 atoms): 5,609 to 14,259 s each on 32 vCPUs (AMD EPYC, Intel Xeon).", "search for the lowest product with the learned potential PET-MAD and D3(BJ), 2 runs (126 atoms): 403 to 494 s each on 16 vCPUs (AMD EPYC, Intel Xeon).", "r²SCAN+rVV10 search near a path's top in the DFT code, with the learned potential PET-MAD choosing the steps, 2 runs (126 atoms): 869 to 1,191 s each on 16 vCPUs (AMD EPYC, Intel Xeon).", "rev-vdW-DF2 single point, with a search for lower electronic states, 6 runs (124 to 126 atoms): 250 to 382 s each on 16 vCPUs (Intel Xeon).", "optB88-vdW single point, with a search for lower electronic states, 6 runs (124 to 126 atoms): 116 to 516 s each on 16 vCPUs (AMD EPYC, Intel Xeon).", "HSE06-D3(BJ) single point, with a search for lower electronic states, 6 runs (124 to 126 atoms): 901 to 6,164 s each on 16 vCPUs (AMD EPYC, Intel Xeon).", "anneals by molecular dynamics, and relaxations with a learned potential, and not DFT, 4 runs (105 to 126 atoms): 38 to 67 s each on one shared H100.", "rev-vdW-DF2 single point of a molecule in the DFT code, with a search for lower electronic states, 3 runs (2 to 21 atoms): 10 to 63 s each on 8 vCPUs (AMD EPYC, Intel Xeon).", "optB88-vdW single point of a molecule in the DFT code, with a search for lower electronic states, 3 runs (2 to 21 atoms): 10 to 63 s each on 8 vCPUs (AMD EPYC, Intel Xeon).", "HSE06-D3(BJ) single point of a molecule in the DFT code, with a search for lower electronic states, 2 runs (2 atoms): 9 to 13 s each on 8 vCPUs (AMD EPYC).", "rev-vdW-DF2 single points on 3 structures in the DFT code, with a search for lower electronic states, 2 runs (126 atoms): 317 to 963 s each on 16 vCPUs (AMD EPYC, Intel Xeon).", "optB88-vdW single points on 3 structures in the DFT code, with a search for lower electronic states, 2 runs (126 atoms): 287 to 1,903 s each on 16 vCPUs (AMD EPYC, Intel Xeon).", "HSE06-D3(BJ) single points on 3 structures in the DFT code, with a search for lower electronic states, 2 runs (126 atoms): 6,258 to 8,012 s each on 16 vCPUs (Intel Xeon).", "HSE06-D3(BJ) single point of a molecule in the DFT code, with a search for lower electronic states (21 atoms): 331 s on 16 vCPUs (Intel Xeon).", "r²SCAN+rVV10 force constants by finite differences in the DFT code, 10 runs (105 to 126 atoms): 181 to 3,567 s each on 16 vCPUs (AMD EPYC, Intel Xeon).", "r²SCAN+rVV10 force constants by finite differences in the DFT code, 2 runs (2 to 21 atoms): 25 to 2,520 s each on 8 vCPUs (AMD EPYC, Intel Xeon)."]}